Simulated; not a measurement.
{"formula": "Rh2ZnIn", "space_group": "P4/mmm", "property": "optical response and colour of a metal", "method": {"name": "r²SCAN", "program": "dft", "known_error": "In our tests on 21 metals, its reflectance near 633 nm missed the measured one by 4 percentage points in the median, but by 19 to 28 in copper, TiN and AuAl₂, and in an earlier test by 38 in VN."}, "notes": ["The spectrum is that of independent particles, without local fields or spin–orbit coupling. The free electrons' damping isn't calculated, but taken as 0.1 eV. The transitions between bands are smeared by 0.1 eV, and their lifetimes, which would smooth peaks and dips, are left out.", "A reflectance is a flat surface's at normal incidence, and the colour is that of its mirror reflection in daylight. They and ε are means over polarisations. The film is free-standing and has that mean ε, and the sunlight is AM1.5G. The sphere is far smaller than the wavelength, and a value for a range is a mean over photon energy.", "The lowest plasmon is taken as the first energy at which ε₁ rises through zero with an ε₂ under 2, or under 5 if that zero is sharp. The strongest peak of energy loss can lie far higher. Over 8 eV ε₁ often grazes zero, so the plasmon can be many eV wide, and another zero could have counted. Its energy hasn't been tested against measurement."], "structure": {"cell": {"a": 3.105, "c": 6.154}, "sites": [["Rh", "2g", 0, 0, 0.2341], ["Zn", "1c", 0.5, 0.5, 0], ["In", "1d", 0.5, 0.5, 0.5]], "relaxed_in": "r²SCAN", "starting_structure": "a calculated one from the Open Quantum Materials Database"}, "values": {"unscreened_plasma_energy_of_free_electrons_eV": 5.43, "least_unscreened_plasma_energy_over_polarisations_eV": 5.13, "polarisation_of_plasmon_and_onset": "none, as they are those of the mean ε", "lowest_plasmon_eV": 13.14, "interband_onset_eV": null, "reflectance_percent": {"450 nm": 50, "550 nm": 53, "633 nm": 54, "650 nm": 53}, "permittivity_at_633_nm": {"ε1": -0.44, "ε2": 20}, "interband_ε2": {"0.5 eV": 22, "0.75 eV": 18, "1 eV": 18, "1.25 eV": 19, "1.5 eV": 19, "2 eV": 19, "3 eV": 10, "5 eV": 5.0}, "plasmonic_quality_−ε1/ε2_at_633_nm": 0.02, "colour_CIELAB": {"L*": 78, "a*": -1, "b*": 3, "C*": 3}, "sunlight_absorbed_by_an_opaque_piece_percent": 43, "daylight_through_a_10_nm_film_percent": 26, "width_of_hyperbolic_range_eV": 0.0, "absorption_of_a_small_sphere_in_water_um2_per_um3": {"400 to 700 nm": 18, "700 to 1350 nm": 6.9}, "mean_interband_ε2_from_800_to_2500_nm": 19}, "ground_state": {"method": "r²SCAN", "program": "dft", "energy_above_hull_meV_per_atom": 0, "magnetic_order": "none"}, "notes_on_the_results": {"notes": ["The free electrons' plasma energy is 5.43 eV (5.6 across c and 5.1 along c). The mean ε₁ first rises through zero at 1.53 eV, but with an ε₂ of 20 that is too damped to count as a plasmon. The lowest zero that is sharp, or has little loss, is the plasmon at 13.14 eV.", "Up to 8 eV, the mean ε₂ of the transitions between bands has a local peak of 9.8 at 5.4 eV. It is already over 1 at 0.3 eV, the lowest energy that is looked at, so no onset is given. A clear window, in which it stays under 1 just above the plasmon, is looked for only where the plasmon lies under 5 eV.", "Between 0.5 and 5 eV, a small sphere of it in water absorbs with its most prominent peak at 4.18 eV, where its cross-section for each volume is 65 μm² per μm³ and ε is −0.72 + 5.1i for the polarisation that absorbs most. The sphere's plasmon needs ε₁ near −3.5 and a small ε₂.", "From 1.28 eV to 1.62 eV, ε₁ is negative for one polarisation and positive for another, and that is the widest of several such stretches. But to count as hyperbolic it has to be larger in size than ε₂ in both, and no such range is 0.05 eV wide. Within that stretch it comes nearest at 1.48 eV, where ε is −1.1 + 19i across c and 1.2 + 21i along c."]}, "run_times": {"this_property": ["r²SCAN single point with independent-particle optics (4 atoms, 968 k-points, 484-point k-mesh for the optics, 59 bands, k·p interpolation between the k-points): 35 s on 4 vCPUs (AMD EPYC)."]}}